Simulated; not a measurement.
{"formula": "AuSn4As2", "space_group": "P-1", "property": "relaxed structure and formation energy", "method": {"name": "r²SCAN+rVV10", "program": "dft"}, "notes": ["The values with spin–orbit coupling rest on a further run, with no atom moved. All the others leave it out.", "The hull is built from a list of measured and predicted phases of these elements, in the same method. Most of those were relaxed by a learned potential and then loosely by DFT, which in a few left the potential's cell as it was.", "In our tests the cohesive energies of 22 transition metals missed by 0.4 eV per atom on average, and a compound carries its elements' errors in proportion.", "The states at the Fermi level are averaged over about 0.1 eV.", "A label such as Sn1 counts that element's sites, in the structure's order.", "Our list of phases has no other structure of this formula, so none was compared."], "structure": {"cell": {"a": 4.255, "b": 6.599, "c": 6.951, "alpha": 102.98, "beta": 99.07, "gamma": 106.59}, "sites": [["Au", "1a", 0, 0, 0], ["Sn", "2i", 0.1568, 0.2034, 0.4165], ["Sn", "2i", 0.3805, 0.7058, 0.9971], ["As", "2i", 0.1916, 0.6072, 0.3331]], "relaxed_in": "r²SCAN+rVV10", "before_relaxation": {"source": "a calculated one from the Alexandria database", "space_group": "P-1", "cell": {"a": 4.356, "b": 6.573, "c": 7.107, "alpha": 101.44, "beta": 99.8, "gamma": 107.09}, "sites": [["Au", "1a", 0, 0, 0], ["Sn", "2i", 0.1762, 0.2083, 0.4135], ["Sn", "2i", 0.3739, 0.7019, 0.9918], ["As", "2i", 0.1758, 0.6155, 0.3311]]}}, "values": {"formation_energy_eV_per_atom": 0.0, "energy_above_hull_meV_per_atom": 102, "cohesive_energy_eV_per_atom": 3.4, "band_gap_eV": 0.0, "states_at_fermi_level_per_eV_per_atom": 0.39, "unenhanced_sommerfeld_coefficient_mJ_per_K2_per_mol_of_atoms": 0.93, "density_g_per_cm3": 7.71, "volume_Å3_per_atom": 25.29, "magnetic_order": "none", "formation_energy_with_spin_orbit_eV_per_atom": 0.0, "band_gap_with_spin_orbit_eV": 0.0, "states_at_fermi_level_with_spin_orbit_per_eV_per_atom": 0.39, "dimensions_of_bonding": 3, "is_polar": false, "nearest_neighbours_Å": {"Sn–As": 2.74, "Au–Sn": 2.79}, "neighbours": {"Au": "6 Sn (4 at 2.79 and 2 at 2.86 Å) [octahedron, angles 81 to 99°]", "Sn1": "3 As (1 at 2.77, 1 at 2.79 and 1 at 2.82 Å), 1 Au at 2.79 Å and 1 Sn at 3.19 Å [SnAs₃, with angles of 74, 91 and 100°]", "Sn2": "2 As at 2.74 and 2.95 Å, 2 Au at 2.79 and 2.86 Å and 1 Sn at 3.17 Å", "As": "5 Sn at 2.74 to 2.95 Å"}, "lowest_mixture_of_other_formulas": [{"formula": "Sn4As3", "space_group": "R-3m", "share_of_atoms": 0.5, "formation_energy_eV_per_atom": -0.087, "structure_is_from": "the Materials Project"}, {"formula": "Au2Sn3", "space_group": "Pnma", "share_of_atoms": 0.357, "formation_energy_eV_per_atom": -0.125, "structure_is_from": "our own calculations"}, {"formula": "SnAs", "space_group": "I4mm", "share_of_atoms": 0.143, "formation_energy_eV_per_atom": -0.094, "structure_is_by_analogy": true}], "energy_above_that_mixture_meV_per_atom": 102}, "notes_on_the_results": {"notes": ["DFT reaches this structure both by itself and after a learned potential has taken the relaxation's first steps. No distortion of lower symmetry was looked for, except any that an order of spins or orbitals brings, so the crystal may be unstable against one.", "Through its 3 As, Sn1 shares edges with 2 Sn, and corners with 8 Sn (Sn–As–Sn 78 to 159°). Through its 2 As, Sn2 shares an edge with 1 Sn, and corners with 6 Sn (Sn–As–Sn 78 to 159°). That count leaves out Au.", "The formation energy is relative to fcc Au, grey Sn and grey As.", "No moments survive from a start with parallel spins."], "on_the_method": {"known_error": "On compounds with a large volume per atom in our tests, it missed measured formation enthalpies by 0.06 eV per atom and volumes by 1.7% on average. Its competing phases and elements may have used any of our builds. Put on one zero, their energies agreed within 0.13 meV per atom in nine of ten, but about one magnetic run in fifty ended in another state."}}, "run_times": {"relaxation_and_ground_state": ["The learned potential PET-MAD, first guess at the structure, which DFT may not use (7 atoms): 11 s on 4 vCPUs (AMD EPYC).", "r²SCAN+rVV10 single point, 2 runs (7 atoms, 60 k-points, spin-polarised): 10 to 18 s each on 4 vCPUs.", "r²SCAN+rVV10 single point, 3 runs (7 atoms): from 9 s (216 k-points, spin-polarised, light settings) to 14 s (576 k-points) on 16 vCPUs, summing to 35 s.", "r²SCAN+rVV10 relaxation, 3 runs (7 atoms): from 11 s (90 k-points, 8 steps) to 36 s (576 k-points, 6 steps) on 16 vCPUs (AMD EPYC), summing to 62 s.", "r²SCAN+rVV10 single point with band energies (7 atoms, 270 k-points, bands at 658 k-points): 20 s on 16 vCPUs (AMD EPYC).", "r²SCAN+rVV10 single point with density of states (7 atoms, 112 k-points, 896-point k-mesh for the density of states): 13 s on 16 vCPUs (AMD EPYC).", "r²SCAN+rVV10+SOC single point with density of states (7 atoms, 112 k-points, 896-point k-mesh for the density of states): 63 s on 16 vCPUs (AMD EPYC).", "Together these used 54 vCPU-minutes."]}}